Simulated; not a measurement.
{"formula": "RhOsO4", "space_group": "Cmmm", "property": "band gap", "method": {"name": "HSE06, without phonons or spin–orbit coupling", "program": "dft", "known_error": "We have no test on such magnets, and in our tests on 44 magnetic insulators of 3d metals HSE06 missed the measured gap by 0.7 eV on average."}, "notes": ["Whether the gap is direct is judged in the zone of the magnetic cell, which is twice as large as the crystal's primitive cell and folds its bands.", "In our tests on eight semiconductors of Ru or Ir, HSE06's gaps were 0.3 eV wider than measured on average, and r²SCAN's were the nearer in six.", "HSE06 with spin–orbit coupling isn't set up here for magnets.", "Spin–orbit coupling, which is left out, may change this gap.", "An atomic sphere holds only a third to three quarters of a 4d or 5d ion's spin.", "The remaining notes are on the crystal's structure and ground state.", "Without a U, r²SCAN can turn an insulating oxide or halide with moments into a metal.", "r²SCAN can give a metal moments that are too large, or that the real one lacks, and can choose the wrong order."], "caution": "Some of these results are doubtful; see the notes after them.", "values": {"band_gap_eV": 0.67, "gap_type": "indirect", "least_direct_gap_eV": 1.49, "band_gap_with_spin_orbit_eV": null, "sizes_of_the_largest_moments_within_atomic_spheres_μB": {"Os": 0.38}}, "structure": {"cell": {"a": 6.294, "b": 6.398, "c": 3.146}, "sites": [["Rh", "2a", 0, 0, 0], ["Os", "2c", 0.5, 0, 0.5], ["O", "4h", 0.2006, 0, 0.5], ["O", "4i", 0, 0.3129, 0]], "relaxed_in": "r²SCAN", "starting_structure": "a calculated one from the Open Quantum Materials Database"}, "ground_state": {"method": "r²SCAN", "program": "dft", "energy_above_hull_meV_per_atom": 0, "band_gap_eV": 0.0, "band_gap_with_spin_orbit_eV": 0.0, "magnetic_order": "antiferromagnetic"}, "notes_on_the_results": {"notes": ["HSE06 can hold up moments and open a false gap in a compound of a 4d or 5d metal that is really a metal, as many ruthenates and molybdates are.", "The structure was relaxed as a metal's, since r²SCAN leaves it no gap."]}, "run_times": {"this_property": ["HSE06 single point with band energies, 3 runs (12 atoms, 108 k-points, spin-polarised): from 23 s (bands at 4 k-points) to 88 s (bands at 8 k-points) on 16 vCPUs, summing to 2.3 min.", "PBEsol+U single point, 2 runs (12 atoms, 3×3×3 k-mesh, spin-polarised): 8 to 10 s each on 4 vCPUs (Intel Xeon).", "PBEsol+U search for the lowest filling of the orbitals (12 atoms, 3×3×3 k-mesh, spin-polarised, light settings): 37 s on 4 vCPUs (Intel Xeon).", "Together these used 40 vCPU-minutes."]}}